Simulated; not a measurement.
{"formula": "NpP2O7", "space_group": "Pa-3", "property": "magnetic ground state among collinear orders", "method": {"name": "r²SCAN", "program": "dft", "known_error": "On compounds of Ce, Yb and the actinides in our tests, it told rightly whether a magnet has a net moment or is an antiferromagnet in 29 of 41, and gave moments to 30 of 43 that have no magnetic order."}, "notes": ["The moments are spins alone, and a site's is that within a sphere whose radius is about 0.4 of its atom's shortest bond.", "The values with spin–orbit coupling rest on a further run, with no atom moved and the spins started along c. All the others leave it out. A small change in an actinide's spin doesn't show that the coupling matters little.", "A partly filled 5f shell has several states in r²SCAN, and a calculation can end in one that is up to 0.1 eV per atom above the lowest, with another gap and another ranking of the magnetic orders.", "The moments on neptunium are the spins alone, without the orbital moment, which opposes the spin and is usually as large or larger. The real moments on neptunium, and their order, may be quite different, or they may vanish.", "r²SCAN puts the filled 5f levels of neptunium too high and the empty ones too low, so the real gap may be much wider than r²SCAN's, as it was by 1.5 to 2 eV in our tests of three dioxides.", "With spin–orbit coupling a gap in r²SCAN is usually too narrow, so it needn't be nearer the real one than the gap without."], "caution": "Some of these results are doubtful; see the notes after them.", "structure": {"cell": {"a": 8.819}, "sites": [["Np", "4a", 0, 0, 0], ["P", "8c", 0.3969, 0.3969, 0.3969], ["O", "4b", 0.5, 0.5, 0.5], ["O", "24d", 0.0552, 0.7345, 0.4255]], "relaxed_in": "r²SCAN", "starting_structure": "a guess, made by putting other elements into another crystal's structure, and relaxing or resizing it with learned potentials"}, "values": {"magnetic_order": "ferromagnetic", "kind_of_order_is_decided_in_this_method": false, "net_moment_μB_per_formula_unit": 3.0, "magnetisation_T": 0.2, "site_moments_μB": {"Np": 2.6}, "with_spin_orbit": {"sizes_of_spin_moments_μB": {"Np": 2.47}, "net_spin_moment_μB_per_formula_unit": 2.87}, "without_it_on_the_same_k_points": {"sizes_of_spin_moments_μB": {"Np": 2.6}, "net_spin_moment_μB_per_formula_unit": 3.0}, "list_of_orders": [{"order": "parallel spins", "energy_meV_per_magnetic_atom": 0}, {"order": "spins opposed in 1/3 of the Np–Np pairs at 6.24 Å", "energy_meV_per_magnetic_atom": 0.4}, {"order": "spins opposed in half of the Np–Np pairs at 6.24 Å", "energy_meV_per_magnetic_atom": 0.6}, {"order": "spins opposed in 2/3 of the Np–Np pairs at 6.24 Å", "energy_meV_per_magnetic_atom": 0.7}]}, "ground_state": {"method": "r²SCAN", "program": "dft", "energy_above_hull_meV_per_atom": 20}, "notes_on_the_results": {"notes": ["By their coarse meshes of k-points, the list's energies can be several meV off.", "The lowest orders that were compared lie within 1 meV per magnetic atom of each other, so in this method the crystal would order only below about 10 K, if at all, unless other pairs of spins couple more strongly.", "The crystal lies 20 meV per atom above another structure of this formula, one built by analogy with a form of HfP₂O₇, in space group P2_1/c.", "The magnetic order is undecided, since the lowest states are too close to rank with confidence. One of them has opposed spins and no net moment, and the values are for another.", "This is the lowest state found from five collinear starts. The list's distances and energies, per Np, are from rougher runs with fewer k-points, on the structure relaxed from parallel spins. With the full k-points, and relaxed only where that promised a gain, the best other state of short period (spins opposed in 2/3 of the pairs at 6.24 Å) lies 0.8 meV per Np higher. An order that turns over less often, as with two layers up and two down, or unevenly, as with one spin in four, lies closer to parallel spins, at +0.4 meV per Np with the full k-points, but isn't counted as the best other state. At least one more order whose period is longer than the shortest in its direction lies closer too, and isn't counted either. The gap depends on the order: in r²SCAN and on the same k-points, another state, with opposed spins and no net moment, has a gap that is 0.11 eV wider. The list leaves out the state without moments, which lies at +2445.", "The ground state's band edges weren't searched for again with spin–orbit coupling, so its gap with that may be too wide."]}}